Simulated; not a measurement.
{"formula": "BaEr4Si5O17", "space_group": "P2_1/m", "property": "elastic stiffness", "method": {"name": "r²SCAN, from the stresses under strains of about 1% with the atoms relaxed, at 0 K", "program": "our DFT code", "known_error": "In our tests of r²SCAN on semiconductors and insulators without moments, the bulk modulus was typically 6% from the measured one (167 crystals), and the shear modulus 4%, mostly too high (57)."}, "notes": ["The constants are the independent ones, in Voigt's notation, with x along a and y in the plane of a and b.", "The first three moduli are a polycrystal's, as Hill's means of Reuss's and Voigt's bounds, and they give the sound speeds and the Debye temperature. The hydrostatic bulk modulus is a single crystal's, in the limit of zero pressure. The minimum conductivity is Cahill's estimate of what vibrations alone would carry in the same solid fully disordered, at high temperature, and isn't the crystal's.", "An elastically stable crystal can still have unstable vibrations.", "With 4f held in the core, any softening from those electrons' order or their response to a strain is left out. In our tests on 19 such crystals of trivalent lanthanides, eight of them elements, the bulk modulus was typically 4% from the measured one.", "The remaining notes are on the crystal's structure and ground state.", "Er is calculated as trivalent, with its 4f electrons held in the core, so their moment and levels are left out. Its PAW file is pslibrary's, regenerated with an added f projector that was set by agreement with VASP.", "The gap in r²SCAN is usually too narrow, but the 4f levels that are left out, above all Pr's and Tb's, can really lie inside a wide gap, and make the real one narrower still."], "structure": {"cell": {"a": 5.488, "b": 19.723, "c": 6.83, "beta": 106.76}, "sites": [["Ba", "2e", 0.2401, 0.25, 0.3107], ["Er", "4f", 0.3025, 0.0384, 0.618], ["Er", "4f", 0.3551, 0.6589, 0.022], ["Si", "2e", 0.0632, 0.25, 0.779], ["Si", "4f", 0.1969, 0.0613, 0.0947], ["Si", "4f", 0.2297, 0.635, 0.4954], ["O", "2a", 0, 0, 0], ["O", "2e", 0.3577, 0.25, 0.9183], ["O", "2e", 0.8614, 0.25, 0.9114], ["O", "4f", 0.0185, 0.1834, 0.6281], ["O", "4f", 0.0397, 0.1289, 0.1114], ["O", "4f", 0.1013, 0.5626, 0.5199], ["O", "4f", 0.3649, 0.6728, 0.7074], ["O", "4f", 0.3711, 0.0735, 0.939], ["O", "4f", 0.3761, 0.0348, 0.3147], ["O", "4f", 0.4216, 0.6288, 0.3525]], "relaxed_in": "r²SCAN", "starting_structure": "a calculated one from the Materials Project"}, "values": {"bulk_modulus_GPa": 126, "shear_modulus_GPa": 58.0, "young_modulus_GPa": 151, "poisson_ratio": 0.3, "elastically_stable": true, "elastic_constants_GPa": {"C11": 203, "C12": 90.3, "C13": 94.5, "C22": 170, "C23": 76.3, "C33": 260, "C44": 48.1, "C55": 66.2, "C66": 69.5, "C15": 9.0, "C25": 19.3, "C35": -18.3, "C46": 19.1}, "density_g_per_cm3": 5.72, "hydrostatic_bulk_modulus_GPa": 124, "bulk_modulus_bounds_GPa": [124, 128], "shear_modulus_bounds_GPa": [54.5, 61.5], "universal_anisotropy_index": 0.68, "bulk_over_shear_modulus": 2.17, "young_moduli_along_x_y_z_GPa": [142, 119, 196], "linear_compressibilities_along_x_y_z_per_TPa": [2.41, 3.92, 1.75], "longitudinal_sound_speed_km_per_s": 5.96, "transverse_sound_speed_km_per_s": 3.19, "mean_sound_speed_km_per_s": 3.56, "debye_temperature_K": 449, "minimum_lattice_thermal_conductivity_W_per_m_K": 1.2}, "ground_state": {"method": "r²SCAN", "program": "our DFT code", "energy_above_hull_meV_per_atom": 0, "magnetic_order_without_4f_moments": "none"}, "run_times": {"this_property": ["Our DFT code, r²SCAN relaxation in a fixed cell for the elastic constants, 9 runs (54 atoms, 24 k-points): from 25 s (5 steps) to 99 s (6 steps) on 16 vCPUs, summing to 9.7 min."]}}